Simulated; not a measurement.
{"formula": "SnGeO4", "space_group": "I4_1md", "property": "point defect", "of": {"defect": "F on O's site", "site": ["O", "8b", 0, 0.1944, 0.7327]}, "method": {"name": "r²SCAN supercell at one k-point, searched from several starting structures in PBEsol, relaxed in VASP, given its energies by single points in our DFT code, corrected for its size, and set against HSE06's band edges", "program": "VASP 6.6.1 for the supercells' structures, with our DFT code for their energies, our DFT code for the band edges and the permittivity, and pydefect 0.10.1 for the correction", "known_error": "Twenty donors' levels were 0.15 eV from measured ones on average, but the seven deeper than 0.1 eV were 0.4 off and the worst 1.4; formation energies were 0.5 eV off for Schottky and Frenkel pairs, nearly all in halides, and a like calculation of neutral oxygen vacancies was 0.8 eV off. All those tests but the oxygen vacancies' had VASP's energies for the supercells, and not our DFT code's. The cells weren't relaxed again in our DFT code, which would usually change the energies only slightly."}, "notes": ["Charges from +1 to −1 were calculated, in a supercell of 96 atoms whose images lie 11.0 Å apart. There, at one mean-value k-point, away from Γ, VASP relaxed twelve defect structures with PBEsol, and then, with r²SCAN, the best at each charge that the defect held. A relaxation stops, often at its first step in the second functional, once it is predicted to gain under 4 meV more in the first or 8 meV in the second, and that gain is counted. One that runs out of steps may have up to 50 meV left. The size correction (after Kumagai and Oba) uses a static permittivity of 10.1 to 17.8 by axis. Of two sites it is on the one that is lowest at a charge of +1, by 0.05 eV in PBEsol. Its other charges were started only there, and on another site its levels may differ.", "The remaining notes are on the crystal's structure and ground state.", "The gap of an oxide of Zn, Cd, In or tetravalent Sn in r²SCAN is often half the real one."], "caution": "Some of these results are doubtful; see the notes after them.", "structure": {"cell": {"a": 6.506, "c": 6.074}, "sites": [["Sn", "4a", 0, 0, 0], ["Ge", "4a", 0, 0, 0.497], ["O", "8b", 0, 0.1902, 0.2671], ["O", "8b", 0, 0.1944, 0.7327]], "relaxed_in": "r²SCAN", "starting_structure": "a calculated one from the Alexandria database"}, "values": {"host_band_gap_eV": 3.06, "stable_charges": [1, 0], "further_charges_may_be_stable": true, "transition_levels": [{"charges": "+1/0", "above_valence_band_eV": 3.04, "below_conduction_band_eV": 0.01, "kind": "shallow donor"}], "formation_energy_with_fermi_level_at_valence_band_top_eV": {"+1": -2.38, "0": 0.66}, "formation_energy_with_fermi_level_in_mid_gap_eV": -0.85, "growth_for_these_energies": {"favours_the_defect": "most", "chemical_potentials_from_elements_at_0_K_eV": {"F": -3.42, "O": -2.62}, "in_equilibrium_with": ["the phases into which the crystal would decompose, in its place", "solid SnO₂ from the Materials Project", "solid SnF₂ from the Materials Project"]}}, "ground_state": {"method": "r²SCAN", "program": "our DFT code", "energy_above_hull_meV_per_atom": 50, "magnetic_order": "none"}, "notes_on_the_results": {"notes": ["Aligned by the mean electrostatic potential, HSE06's valence-band top lies 0.91 eV below r²SCAN's, and its conduction-band bottom 0.25 eV above r²SCAN's, whose gap is 1.90 eV with the supercell's settings. These values leave out spin–orbit coupling, which hardly changes the ground state's gap. Unless it is said below, a deep level stays put while those edges move, so its depth changes by that edge's shift.", "The formation energies and levels are from single points in our DFT code with r²SCAN, at the same k-point, on the structures that VASP relaxed: the perfect cell's and the defect's at charges of +1 and −1. The elements' energies are our DFT code's too, as the chemical potentials are. The structures, the spins, the orbitals that decide which states count and the band masses are VASP's. So are r²SCAN's own gap and band edges above.", "The level (+1/0) is shallow: no deeper state of its electron was found by a search that began in PBEsol, and a hydrogen-like model with a calculated band mass of 0.24 free-electron masses binds it by roughly 0.015 eV.", "At a charge of +1, it has 2 Ge at 2.02 to 2.24 Å and 1 Sn at 2.15 Å, where O had 2 Ge at 1.91 to 1.99 Å and 1 Sn at 2.06 Å.", "These energies put the crystal 50 meV per atom above its competing phases of other formulas, so it is taken as level with them, which narrows the chemical potentials' range or fixes them.", "At a charge of −1 the extra electrons spread widely from each of the search's usual starting structures that settled in PBEsol, whose conduction band lies too low. So four distorted starting structures were relaxed again at a k-point where that band lies 0.91 eV higher. The lowest structure that kept those electrons localised was relaxed in r²SCAN at the usual k-point, but gave no such state there. A DX centre isn't ruled out.", "With the Fermi level at the valence-band top, the formation energy is 5.79 eV at a charge of −1. By these runs that charge is never stable, and in a larger cell the defect may not keep it.", "F₂ and O₂ are taken as no richer than at 1000 K and 1 bar, and all else is at 0 K. With the Fermi level less than 2.38 eV above the valence-band top its energy is below zero, so it would form until it had pushed the Fermi level back.", "Only the nearest neighbours are listed, so longer bonds may be left out. HSE06 often makes so wide a gap too narrow, by a few tenths of an eV or, in the widest, by over 2 eV, so levels may lie further from one edge or both than is given, and one just inside the true gap may be missed. The edges' error also passes into the formation energies of charged states, and of those with a shallow or localised carrier."]}, "run_times": {"this_property": ["Our DFT code, r²SCAN single point (12 atoms, 4×4×4 k-mesh): 8 s on 4 vCPUs (AMD EPYC).", "Our DFT code, HSE06 single point (12 atoms, 4×4×4 k-mesh): 16 s on 16 vCPUs (AMD EPYC).", "Our DFT code, r²SCAN single point with band energies (12 atoms, 192 k-points, bands at 4 k-points): 11 s on 4 vCPUs (AMD EPYC).", "Our DFT code, r²SCAN DFPT Γ-point phonons, permittivity and Born charges with their ground state (12 atoms, 5×5×5 k-mesh, further k-points of its own for the field's response): 35 s on 16 vCPUs (AMD EPYC).", "pydefect, finite-size charge corrections, 14 runs: 2 to 3 s each on 4 vCPUs (Intel Xeon), summing to 30 s.", "Our DFT code, r²SCAN single point, 3 runs (96 atoms, 1 k-point): from 32 s (charged cell) to 36 s on 4 vCPUs (Intel Xeon), summing to 1.7 min.", "Its runs, timed or not, include those on the perfect crystal, and any on an element, but not those behind its hull of competing phases."]}}